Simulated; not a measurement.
{"formula": "ErPdSn", "space_group": "P-62m", "property": "vacancy", "of": {"defect": "Sn vacancy", "ends_as": "Pd on Sn's site beside a vacancy of Pd", "charge": 0}, "method": {"name": "r²SCAN supercell, relaxed in a fixed cell", "program": "our DFT code", "known_error": "In 25 pure metals the vacancy's energy was 0.3 eV from the measured one on average and up to 1.1 eV off; no alloy or metallic compound was checked, and of magnetic compounds only two oxides, whose O vacancies were 0.3 and 0.9 eV too high."}, "notes": ["It is in a supercell of 54 atoms that repeats every 10.9 Å.", "The 4f electrons of Er are held in the core, so their moments are left out, and their number can't change beside a vacancy.", "In the compound the chemical potential of Sn is at most its element's, and wherever it is lower, the vacancy costs less by as much.", "The values leave out spin–orbit coupling.", "The remaining notes are on the crystal's structure and ground state.", "Er is calculated as trivalent, with its 4f electrons held in the core, so their moment and levels are left out. Its PAW file is pslibrary's, regenerated with an added f projector that was set by agreement with VASP.", "The ground state's values with spin–orbit coupling are our DFT code's without it, plus the changes that VASP finds in r²SCAN, since our DFT code can't add it with our PAW files that hold 4f electrons in the core."], "structure": {"cell": {"a": 7.45, "c": 3.966}, "sites": [["Er", "3f", 0.4067, 0, 0], ["Pd", "1a", 0, 0, 0], ["Pd", "2d", "1/3", "2/3", 0.5], ["Sn", "3g", 0.7411, 0, 0.5]], "relaxed_in": "r²SCAN", "starting_structure": "a calculated one from the Materials Project"}, "values": {"formation_energy_with_its_atom_put_in_its_element_eV": 2.38, "the_same_with_no_atom_moved_eV": 2.53, "element_as": "grey Sn (space group Fd-3m)", "change_of_net_moment_without_4f_moments_muB": 0.0}, "ground_state": {"method": "r²SCAN", "program": "our DFT code", "energy_above_hull_meV_per_atom": 0, "magnetic_order_without_4f_moments": "none"}, "notes_on_the_results": {"notes": ["Relaxing moves the nearest atoms: 4 Pd by between 2.46 Å inwards and 0.04 Å outwards; 6 Er by 0.11 Å inwards on average. One Pd atom moves into the empty site and leaves its own, so the defect is an antisite beside a vacancy of Pd. The distances that shorten by 0.4 Å or more, to under 3.6 Å, are 1 Er–Pd from 4.42 to 3.06 Å, 1 Er–Pd from 5.94 to 3.32 Å, 2 Er–Pd from 4.99 to 3.33 Å, 1 Pd–Pd from 3.97 to 2.88 Å and 2 Pd–Pd from 4.74 to 2.95 Å.", "A learned potential (PET-OMat) gave DFT its first guess. It also pushed the atoms around this vacancy to look for other minima, and the lowest that it reached in that way led DFT to the form that counts. Such a search can miss a still lower one. Also relaxed: the same site from its first guess, 0.03 eV higher (its largest move is Sn's 0.10 Å)."]}, "run_times": {"this_property": ["The learned potential PET-OMat, relaxations of a supercell with a vacancy (53 atoms, 1 defect position): 33 s on 16 vCPUs (AMD EPYC).", "Our DFT code, r²SCAN relaxation in a fixed cell, 3 runs (3×3×3 k-mesh): from 79 s (54 atoms, 4 steps) to 1.7 min (53 atoms, 5 steps) on 16 vCPUs (AMD EPYC), summing to 4.5 min.", "Our DFT code, r²SCAN single point, 8 runs: from 51 s (53 atoms, 3×3×3 k-mesh) to 5.7 min (53 atoms, 175 k-points) on 16 vCPUs (AMD EPYC), summing to 21 min.", "Our DFT code, r²SCAN single point (9 atoms, 162 k-points): 17 s on 4 vCPUs (AMD EPYC).", "Together these used 7.0 vCPU-hours.", "Its runs, timed or not, include those on the perfect crystal, but not any shared ones behind its element's energy."]}}